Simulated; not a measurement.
{"formula": "C26H12N4S2", "space_group": "P-1", "property": "band gap", "method": {"name": "HSE06, without phonons or spin–orbit coupling, but for the values that name the coupling", "program": "dft", "known_error": ""}, "notes": ["Coordinates of k are in the reciprocal axes of the conventional cell."], "structure": {"cell": {"a": 6.933, "b": 7.709, "c": 9.007, "alpha": 80.96, "beta": 89.17, "gamma": 87.55}, "sites": [["C", "2i", 0.0085, 0.4435, 0.3583], ["C", "2i", 0.0448, 0.6707, 0.5193], ["C", "2i", 0.056, 0.619, 0.3733], ["C", "2i", 0.1131, 0.7369, 0.2484], ["C", "2i", 0.1335, 0.6903, 0.103], ["C", "2i", 0.1557, 0.9121, 0.2595], ["C", "2i", 0.3046, 0.0285, 0.7457], ["C", "2i", 0.3133, 0.1021, 0.8783], ["C", "2i", 0.3529, 0.1247, 0.6088], ["C", "2i", 0.3706, 0.2725, 0.8769], ["C", "2i", 0.4146, 0.2965, 0.6039], ["C", "2i", 0.4219, 0.3695, 0.7394], ["C", "2i", 0.4742, 0.4205, 0.4804], ["H", "2i", 0.0148, 0.4028, 0.2485], ["H", "2i", 0.0792, 0.8036, 0.5315], ["H", "2i", 0.2577, 0.8952, 0.7528], ["H", "2i", 0.2744, 0.0248, 0.9844], ["H", "2i", 0.3434, 0.0709, 0.5051], ["H", "2i", 0.3739, 0.3283, 0.9799], ["N", "2i", 0.1551, 0.6562, 0.9829], ["N", "2i", 0.1898, 0.0566, 0.2662], ["S", "2i", 0.5005, 0.5841, 0.7106]], "relaxed_in": "r²SCAN+rVV10", "starting_structure": "a measured one from the Crystallography Open Database"}, "values": {"band_gap_eV": 1.01, "gap_type": "indirect, but nearly direct", "valence_top_at": "Γ", "conduction_bottom_at": "zone-boundary point k = (0, 0.5, 0.5)", "least_direct_gap_eV": 1.02, "least_direct_gap_at": "Γ", "band_gap_with_spin_orbit_eV": 1.01}, "ground_state": {"method": "r²SCAN+rVV10", "program": "dft", "energy_above_hull_meV_per_atom": 312, "band_gap_eV": 0.59, "magnetic_order": "none"}, "notes_on_the_results": {"notes": ["Spin–orbit coupling doesn't change the gap in r²SCAN on this structure, and so is taken not to change HSE06's.", "The remaining notes are on the crystal's structure and ground state.", "Its volume ends 7% smaller than in the measured structure from which it began. The calculation leaves out thermal and zero-point expansion."]}, "run_times": {"this_property": ["HSE06 single point with band energies (44 atoms, 36 k-points, bands at 6 k-points): 31 s on 32 vCPUs (Intel Xeon).", "r²SCAN single point, 2 runs (44 atoms): 7 s (24 k-points) and 24 s (90 k-points) on 16 vCPUs (Intel Xeon).", "r²SCAN single point with band energies, 2 runs (44 atoms, 54 k-points): 18 s (bands at 155 k-points) and 18 s (bands at 37 k-points) on 16 vCPUs (AMD EPYC).", "r²SCAN+SOC single point with band energies (44 atoms, 36 k-points, with a search for the band edges over many further k-points): 42 s on 16 vCPUs (AMD EPYC).", "Together these used 46 vCPU-minutes.", "Of these, the runs added for a study of the band edges with spin–orbit coupling (methods run: r²SCAN, r²SCAN+SOC) used 29 vCPU-minutes.", "A calculation may also rest on runs that weren't added for it."]}}